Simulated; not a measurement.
{"formula": "BaSn2O3", "space_group": "C2/c", "property": "point defect", "of": {"defect": "interstitial Ba"}, "method": {"name": "r²SCAN supercell at one k-point, searched from several starting structures in PBEsol, corrected for its size, and set against HSE06's band edges", "program": "VASP 6.6.1, with our DFT code for the band edges and the permittivity, and pydefect 0.10.1 for the correction"}, "notes": ["Charges from +2 to 0 were calculated, in a supercell of 48 atoms whose images lie 10.2 Å apart. There, at one mean-value k-point, away from Γ, VASP relaxed six defect structures with PBEsol, and then, with r²SCAN, the best at each charge that the defect held. A relaxation stops, often at its first step in the second functional, once it is predicted to gain under 4 meV more in the first or 8 meV in the second, and that gain is counted. One that runs out of steps may have up to 50 meV left. The size correction (after Kumagai and Oba) uses a static permittivity of 11 to 32 by axis.", "Only its likeliest places were calculated, so a lower one may have been missed. Only the nearest neighbours are listed, so longer bonds may be left out.", "The remaining notes are on the crystal's structure and ground state.", "The gap in r²SCAN is typically 20 to 30% too narrow, by our tests."], "caution": "Some of these results are doubtful; see the notes after them.", "structure": {"cell": {"a": 5.69, "b": 10.822, "c": 8.15, "beta": 90.79}, "sites": [["Ba", "4e", 0, 0.0126, 0.25], ["Sn", "8f", 0.0063, 0.3238, 0.5065], ["O", "4e", 0, 0.6283, 0.25], ["O", "8f", 0.1341, 0.1419, 0.5191]], "relaxed_in": "r²SCAN", "starting_structure": "a calculated one from the Open Quantum Materials Database"}, "values": {"stable_charges": null, "transition_levels": null, "formation_energy_with_fermi_level_at_valence_band_top_eV": null, "formation_energy_with_fermi_level_in_mid_gap_eV": null}, "ground_state": {"method": "r²SCAN", "program": "our DFT code", "energy_above_hull_meV_per_atom": 83, "magnetic_order": "none"}, "notes_on_the_results": {"notes": ["The band edges are HSE06's, by our DFT code, 1.7 eV apart. Aligned by the mean electrostatic potential, HSE06's valence-band top lies 0.21 eV below r²SCAN's, and its conduction-band bottom 0.16 eV above r²SCAN's, whose gap is 1.36 eV with the supercell's settings. These values leave out spin–orbit coupling, which hardly changes the ground state's gap. Unless it is said below, a deep level stays put while those edges move, so its depth changes by that edge's shift.", "The defect's levels aren't settled, since at a charge of 0 the whole cell rearranged. Started from the same rearrangement, the perfect supercell gains nothing that matters in PBEsol, so the rearrangement is the defect's own, and reaches too far for this cell.", "The study goes on without counting those runs of the defect, so none of the numbers below is settled. That leaves no calculated state at a charge of 0, though one there may be stable. It may lie far lower, so any formation energy below may be far too high, and any charge beyond those that were calculated is a guess. As the Fermi level rises through the gap, the defect's charge goes from +2 to +1, then 0. (+2/+1) lies 1.00 eV above the valence-band top and 0.72 eV below the conduction-band bottom. (+1/0) isn't settled: at a charge of 0, a state that holds its electron may be missing. It isn't known whether the defect can turn negative.", "At a charge of +2, it has 7 O at 2.71 to 3.04 Å and 2 Sn at 3.09 Å, and 3 O atoms have moved 1.0 to 1.3 Å off their sites. At a charge of +1, with one unpaired electron and 62% of the atoms' spin on six Sn, it has 7 O at 2.71 to 3.06 Å and 2 Sn at 3.08 to 3.10 Å, and 3 O atoms have moved 1.0 to 1.3 Å off their sites.", "Formation energy, not settled: 3.32 eV with the Fermi level in mid-gap (1.60 eV at the valence-band top and 4.30 eV or less at the conduction-band bottom), under the conditions of growth that favour the defect most, with a chemical potential, counted from the element at 0 K, of −2.84 eV for Ba, in equilibrium with elemental Sn, solid BaSnO₃ from the Materials Project and solid Ba₄Sn₃O₁₀ (structure by analogy). Under the conditions that favour it least, it costs 1.07 eV more. These energies put the crystal 83 meV per atom above its competing phases of other formulas, so it is taken as level with them, which narrows the chemical potentials' range or fixes them.", "At a charge of +1 the defect can capture a hole from the valence-band top, which frees 1.00 eV. Its luminescence isn't settled, since its levels aren't, so these numbers are only for information. The atoms then move, by 1.9 amu^½ Å in mass-weighted distance, and give 0.31 eV to phonons, so the emission peaks at 0.70 eV. Of that relaxation, 0.17 eV is the correction for the cell's size, mostly for the ions' polarisation beyond it. The motion and its forces are only those within the cell. By the forces that set off that motion, the phonons' mean energy is 37 meV, and so the Huang–Rhys factor is 8.2. That makes the band 0.25 eV wide at half its height in the cold, and 0.32 eV at 300 K. The two states' parabolas cross 0.39 eV up, which is the classical barrier to capture without light. Any error in HSE06's gap passes into these energies.", "At a charge of 0 at least one starting structure didn't settle, or rearranged the whole cell, and is left out.", "These further numbers aren't settled. A state at a charge of 0 isn't counted, since the whole cell rearranged. If it is counted, then by r²SCAN's own states, at +2, +1 and 0, (+1/0) lies 0.62 eV below the conduction-band bottom.", "The remaining notes are on the crystal's structure and ground state.", "The crystal's relaxation began in space group P-1 with 12 atoms in the primitive cell, and ended within 0.03 Å of the higher symmetry of space group C2/c."], "on_the_method": {"known_error": "This sort of defect wasn't checked systematically, but donors' levels deeper than 0.1 eV were 0.4 eV from measured ones on average, and anion vacancies' 0.6 eV; formation energies were 0.5 eV off for Schottky and Frenkel pairs, nearly all in halides, and a like calculation of neutral oxygen vacancies was 0.8 eV off."}}, "run_times": {"this_property": ["Our DFT code, r²SCAN single point (12 atoms, 48 k-points): 12 s on 4 vCPUs (AMD EPYC).", "Our DFT code, r²SCAN single point (12 atoms, 168 k-points): 12 s on 16 vCPUs (AMD EPYC).", "Our DFT code, HSE06 single point with band energies (12 atoms, 75 k-points, bands at 6 k-points): 6.8 min on 16 vCPUs (AMD EPYC).", "Our DFT code, r²SCAN single point with band energies (12 atoms, 80 k-points, bands at 4 k-points): 19 s on 4 vCPUs (AMD EPYC).", "Our DFT code, r²SCAN DFPT Γ-point phonons, permittivity and Born charges with their ground state (12 atoms, 75 k-points, further k-points of its own for the field's response): 69 s on 16 vCPUs (AMD EPYC).", "Our DFT code, r²SCAN DFPT Γ-point phonons with their ground state (12 atoms, 252 k-points): 1.8 min on 16 vCPUs (AMD EPYC).", "pydefect, finite-size charge corrections, 8 runs: 2 s each on 4 vCPUs (AMD EPYC), summing to 16 s.", "Its runs, timed or not, include those on the perfect crystal, and any on an element, but not those behind its hull of competing phases."]}}